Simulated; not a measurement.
{"formula": "Cs2CO3", "space_group": "Pnma", "property": "Bader charges", "method": {"name": "r²SCAN, with Bader's analysis of the density", "program": "our DFT code", "known_error": "In our tests on over 100 crystals, our DFT code's and VASP's mean charges of an element differed by 0.01 e in the median, and by about 0.3 e at most, in perchlorates, where our DFT code's match a calculation with all the electrons."}, "notes": ["A Bader charge is not an oxidation state: in a salt it's usually smaller, and in an alloy it also counts how the atoms share the space.", "Our own script averages the atoms' charges, and gives any maximum of the density on a bond between two like atoms of a non-metal or metalloid to those atoms.", "The remaining notes are on the crystal's structure and ground state.", "The gap in r²SCAN is typically 20 to 30% too narrow, by our tests."], "values": {"mean_charges_e": {"Cs": 0.88, "C": 2.29, "O": -1.35}, "mean_basin_volumes_Å3": {"Cs": 35.4, "C": 3.5, "O": 17.4}}, "structure": {"cell": {"a": 8.045, "b": 6.225, "c": 10.48}, "sites": [["Cs", "4c", 0.0167, 0.25, 0.2172], ["Cs", "4c", 0.1707, 0.25, 0.5846], ["C", "4c", 0.269, 0.25, 0.9182], ["O", "4c", 0.3109, 0.25, 0.0377], ["O", "8d", 0.2496, 0.5698, 0.3586]], "relaxed_in": "r²SCAN", "starting_structure": "a calculated one from the Materials Cloud three-dimensional crystals database, as copied in the data set Massive Atomic Diversity"}, "ground_state": {"method": "r²SCAN", "program": "our DFT code", "energy_above_hull_meV_per_atom": 0, "magnetic_order": "none"}, "notes_on_the_results": {"notes": ["The basins leave out 4% of the cell, where the density is under 0.001 electrons per bohr³."]}, "run_times": {"this_property": ["Our DFT code, r²SCAN single point with Bader charges (24 atoms, 72 k-points): 13 s on 16 vCPUs (AMD EPYC)."]}}